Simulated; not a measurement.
{"formula": "SrCuSi4O10", "space_group": "P4/ncc", "property": "barrier to an ion's migration", "of": {"ion": "Sr", "charge": 2, "mechanism": "vacancy", "path": "the easiest"}, "method": {"name": "HSE06 in a supercell, on paths from nudged elastic bands in the learned potential PET-OMat", "program": "The DFT code, with UPET 0.3.1 and ASE 3.30 for the paths", "known_error": "In our tests on 21 barriers of charged defects in insulators, nearly all of them vacancies, HSE06 missed the measured one by 0.16 eV on average and was too low in 17, where r²SCAN missed by 0.13 eV; the highest of those barriers is about 2.7 eV; none of those tests was on a magnet."}, "notes": ["The barrier is the least energy, above the lowest form of one isolated vacancy, at which the hops that were found join into an endless path. The energy to make the vacancy, its binding to other defects, and zero-point motion are left out.", "The supercell has 128 atoms and repeats every 10.4 Å, with the crystal's lattice held. The vacancy is made by removing Sr²⁺, against a uniform background charge, so no polaron goes with it. The lattice is r²SCAN's, and HSE06's own could give another barrier. The potential has no notion of charge, so its own energies may be those of another charge.", "The potential's own figures and the size corrections come from structures that the learned potential PET-OMat relaxed and DFT didn't. The potential was trained on PBE, and has no notion of charge.", "Each energy has its own size correction, for the strain between the defect and its periodic copies, which the potential finds in a cell of 256 atoms. By a sum over point charges, the charge's interaction with its copies makes the barrier too high by about 2.5 eV divided by the static permittivity, which wasn't calculated.", "HSE06 samples the supercell's whole zone with one special k-point.", "The search follows a limited number of forms and hops, and can miss a lower path.", "Fixed settings of the search for hops, unless a run says otherwise: BFGS relaxes the defect's forms to 0.015 eV/Å or for 150 steps, whichever comes first. Each hop is first relaxed halfway along, in up to 5 of the roomiest ways past the atoms in between. Only hops that may bear on a barrier, and a few more, get a band, by one of those ways. Another way gets one only if its middle lies below that band's top, so a lower way can be missed. A band starts with 5 to 9 images between its ends, and has springs of 1 eV/Å² and the improved tangent. FIRE moves it to 0.3 eV/Å or for 25 steps, and then, with its top image climbing and looser limits for the others, to 0.04 eV/Å or for 80 steps. A band that passes a resting place is split there. A top image that hasn't settled is then moved on its own, by BFGS. A hop is given up if its ends relax to other places, if over 0.12 eV/Å is left on its top image, or if an atom jumps over 2.2 Å between images. In a larger cell BFGS relaxes each form and saddle to 0.01 eV/Å or for 110 steps, with a saddle kept from moving along its unstable mode, or along its band if none is found. It counts as lost there if its fastest atom's distance to one of its 4 nearest neighbours changes by over 0.3 Å. Any band still running 120 minutes into the search is stopped, and so is any relaxation at 180 minutes.", "Fixed settings of the denser bands in PET-OMat: up to 12 hops that still have no saddle, and may decide the easiest path or the barrier that was asked for, get such bands from two starts, and keep the lower. Those have 7 to 35 images between their ends, whatever number the run has set, and springs of 5 eV/Å². FIRE moves them whole for up to 250 steps, and only then do their top images climb, by BFGS. They are given up 220 minutes into the search, and in this potential the search's other two limits on time are 180 minutes longer than usual.", "Fixed settings of DFT's correction of a hop: it takes up to 10 quasi-Newton steps, which start from the potential's force constants and move no atom over 0.2 Å. They end once the next is predicted to change the energy by under 0.02 eV, or 0.06 after the last that is allowed, and that change is added. A saddle whose first forces reach 0.15 eV/Å (rms) is also tested by a step off it, if any step is left. HSE06 takes its own such steps after the semilocal functional's, from that one's geometry and force constants wherever it has settled the cell.", "The remaining notes are on the crystal's structure and ground state.", "r²SCAN can choose the wrong magnetic order, or give one to a crystal that really has none."], "caution": "Some of these results are doubtful; see the notes after them.", "values": {"barrier_eV": 2.81, "path_crosses_the_crystal": "in the ab plane", "hops_calculated_in_DFT": [{"between": "two Sr sites", "length_Å": 5.22, "direction": "along ⟨110⟩", "saddle_above_the_lowest_form_eV": 2.81}], "neighbours_of_the_moving_ion": {"at_the_limiting_saddle": "6 O at 2.44 to 2.78 Å and 2 Si at 2.88 Å", "nearest_other_atom_there": "O at 3.07 Å", "nearest_O_there_had_they_not_moved": "1.68 to 3.02 Å", "nearest_O_when_it_is_on_its_lattice_site": "8 at 2.53 to 2.76 Å"}, "size_correction_in_the_barrier_eV": 0.0, "by_the_learned_potential_alone": {"barrier_eV": 2.42, "energies_along_the_limiting_hop_without_size_correction_eV": [0.01, 0.19, 0.94, 1.88, 2.27, 2.42, 2.26, 1.87, 0.91, 0.18, 0.0], "limiting_hop_bows_by_Å": 0.1}}, "structure": {"origin_choice": 2, "cell": {"a": 7.378, "c": 15.669}, "sites": [["Sr", "4b", 0.75, 0.25, 0], ["Cu", "4c", 0.25, 0.25, 0.0887], ["Si", "16g", 0.008, 0.069, 0.3495], ["O", "8f", 0.5341, 0.4659, 0.25], ["O", "16g", -0.0013, 0.2132, 0.8695], ["O", "16g", 0.0158, 0.1356, 0.0863]], "relaxed_in": "r²SCAN", "starting_structure": "a measured one from the Crystallography Open Database"}, "ground_state": {"method": "r²SCAN", "program": "dft", "energy_above_hull_meV_per_atom": 5, "magnetic_order": "ferromagnetic", "kind_of_order_is_decided_in_this_method": false}, "notes_on_the_results": {"notes": ["For comparison, r²SCAN by the DFT code puts the limiting saddle 2.71 eV above the same form of the vacancy, with the same correction for the cell's size, where HSE06 has 2.81.", "The supercell's net moment is 8.0 μB with the vacancy at rest, and 8.0 at the saddle. Each was started from one pattern of spins, and other states of the spins or orbitals, which weren't searched, could shift the barrier.", "On the vacancy as r²SCAN had relaxed it, HSE06 found forces of 0.11 eV/Å (rms), and took 1 step, which moved atoms by up to 0.04 Å. On the saddle as r²SCAN had relaxed it, HSE06 found forces of 0.14 eV/Å (rms), and took 1 step, which moved atoms by up to 0.06 Å.", "Of 3 candidate hops, the potential has a finished band for each. With no correction for the cell's size, it has the limiting hop's top at 2.42 eV. The lowest hops that this calculation left to the potential are one of 7.38 Å along a, with its top at 3.64 eV; one of 7.83 Å along c, at 4.79 eV.", "HSE06's barrier was sought only for the easiest path. In the semilocal functional, the easiest path takes 2.71 eV, and joining hops into one network in all three directions takes 5.03 eV without a size correction, by a calculation that rests partly on structures which only the potential relaxed. The search tries no hop longer than 7.9 Å, and the 5.03 eV hop is nearly that long, so it may have missed a lower path.", "To the potential this lattice is squeezed, with a mean pressure of 3.2 GPa, which can shift its own values. PET-OMat takes no spins as input, and learned mostly from parallel ones.", "In the supercell the potential has 2.42 eV for the saddle that limits its own easiest path, and on the same structures, with no atom moved, a second potential, MACE-MPA-0, has 2.64 eV.", "The remaining notes are on the crystal's structure and ground state.", "The magnetic order is undecided, since the lowest states are too close to rank with confidence.", "Without a U, the gap in r²SCAN of a compound with moments on an open d shell can be several times too narrow."]}, "run_times": {"this_property": ["PBEsol+U single point, 2 runs (64 atoms, 4 k-points, spin-polarised): 29 to 35 s each on 4 vCPUs (Intel Xeon).", "PBEsol+U search for the lowest filling of the orbitals (64 atoms, 4 k-points, spin-polarised, light settings): 11 min on 4 vCPUs (Intel Xeon).", "HSE06 single point, 2 runs (64 atoms, 4 k-points, spin-polarised): 42 to 63 s each on 16 vCPUs (Intel Xeon).", "HSE06 single point, 4 runs (127 atoms, 1 k-point, spin-polarised, charged cell): 3.0 to 3.8 min each on 32 vCPUs (Intel Xeon), summing to 14 min.", "r²SCAN single point (64 atoms, 4 k-points, spin-polarised): 44 s on 4 vCPUs (Intel Xeon).", "r²SCAN single point, 7 runs (127 atoms, 1 k-point, spin-polarised, charged cell): 17 to 97 s each on 16 vCPUs, summing to 4.7 min.", "The learned potential PET-OMat, relaxations and nudged elastic bands for a vacancy's hops, then single points of the smaller cell in MACE-MPA-0 (127 atoms, at least 3 paths, minima and saddles relaxed again with 255 atoms): 21 min on 16 vCPUs (Intel Xeon).", "The learned potential PET-OMat, finite-difference Hessian to precondition DFT's steps, 2 runs (127 atoms): 2.1 to 2.3 min each on 4 vCPUs (AMD EPYC).", "Together these used 16 vCPU-hours."]}}